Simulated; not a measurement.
{"formula": "Cu2CdSiTe2S2", "space_group": "C2", "property": "effective masses", "method": {"name": "r²SCAN without spin–orbit coupling or phonons, as the bare bands' conductivity masses, averaged over each edge's carriers at 300 K", "program": "The DFT code and BoltzTraP2 26.3.1", "known_error": "In our tests against HSE06 with spin–orbit coupling, r²SCAN's mean masses were 8% off for the electrons of 12 semiconductors and 13% off for the holes of nine, which were mostly too light."}, "notes": ["A carrier's mass is the harmonic mean over directions.", "The distance to the next band is the least at one k-point, among the states within 0.1 eV of the edge.", "Spin–orbit coupling on its heavy atoms can change the masses markedly.", "The remaining notes are on the crystal's structure and ground state.", "r²SCAN puts Cu's and Ag's filled d levels too high, so such a compound's gap is typically 0.6 to 1.1 eV too narrow, and can close."], "values": {"electron_mass_mₑ": 0.17, "electron_masses_by_direction_mₑ": {"at 7° from [10−1]": 0.19, "across that direction": 0.16}, "electron_density_of_states_mass_mₑ": 0.16, "effective_density_of_conduction_states_at_300_K_per_cm3": 1.6e+18, "conduction_bottom_at": "Γ", "distance_to_the_next_conduction_band_eV": 0.68, "hole_mass_mₑ": 0.51, "hole_masses_by_direction_mₑ": {"at 22° from the normal to the ab plane": 0.26, "along b": 0.62, "at 3° from [10−1]": 2.5}, "hole_density_of_states_mass_mₑ": 0.75, "effective_density_of_valence_states_at_300_K_per_cm3": 1.6e+19, "valence_top_at": "Γ", "distance_to_the_next_valence_band_eV": 0.06}, "structure": {"cell": {"a": 12.281, "b": 5.805, "c": 5.792, "beta": 115.89}, "sites": [["Cu", "4c", 0.25, 0, 0.3014], ["Cd", "2a", 0, 0.4802, 0], ["Si", "2b", 0, 0.0436, 0.5], ["Te", "4c", 0.1387, 0.7884, 0.8628], ["S", "4c", 0.126, 0.2372, 0.4034]], "relaxed_in": "r²SCAN", "starting_structure": "a calculated one from the Open Quantum Materials Database"}, "ground_state": {"method": "r²SCAN", "program": "dft", "energy_above_hull_meV_per_atom": 58, "magnetic_order": "none"}, "run_times": {"this_property": ["r²SCAN single point with band energies (8 atoms, 135 k-points, bands at 85 k-points): 26 s on 4 vCPUs (AMD EPYC).", "r²SCAN single point with band energies, 4 runs (8 atoms, 135 k-points): from 17 s (bands at 268 k-points) to 23 s (bands at 320 k-points) on 16 vCPUs (AMD EPYC), summing to 80 s.", "BoltzTraP2, band interpolation and Boltzmann transport (8 atoms, 4 bands, 619 irreducible k-points): 11 s on 4 vCPUs (AMD EPYC).", "Together these used 24 vCPU-minutes."]}}